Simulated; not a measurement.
{"formula": "BaNi3As3", "space_group": "Pm-3n", "property": "orbital make-up of the electronic states", "method": {"name": "r²SCAN, with Löwdin's projections of the states", "program": "our DFT code", "known_error": "In our tests on 61 crystals, our DFT code and VASP agreed within 0.05 eV on a centre and 1 point on a share nine times in ten, but another choice of orbitals often changes a share by 10 to 60% of itself, and typically moves a centre by 0.1 eV, or by 0.3 for an early metal's d and 0.7 for a metal's p."}, "notes": ["Our DFT code projects the states on free atoms' orbitals, made orthogonal by Löwdin's method, and our own script averages over energy, so counts and shares are approximate.", "A shell's centre is the mean energy of the middle 80% of its filled states, over all its element's atoms, and its marks are the means around their 10% and 90% points. Its count includes its share of the bonds, so a formally empty shell has one too.", "Energies are from the Fermi level, and states are counted down to −12 eV, or −17 for Ba 5p, As 4s and As 4p. A shell may have gaps between its marks, so its centre is a mean and needn't be a level. Weight in a distant band can pull a mark far out, and the centre too.", "Densities of states are of both spins, and are converged to about 5%, except beside narrow peaks and in dips. Those at the Fermi level are averaged over about 0.1 eV, so beside a steep edge they take in its tail.", "The rest of the states lies in shells that aren't named, such as most elements' outer s, or in no orbital, as between the atoms. Most metals' empty p shells aren't projected on, so their neighbours' counts and shares take in part of that weight.", "The empty d shell of Ba is projected on for the shares, and not for the counts.", "The d shell of Ba is wide enough to take in part of the neighbours' states, so its weight at the Fermi level can be too high.", "These states are calculated without spin–orbit coupling, which would split Ba 5p."], "structure": {"cell": {"a": 6.499}, "sites": [["Ba", "2a", 0, 0, 0], ["Ni", "6c", 0.25, 0, 0.5], ["As", "6d", 0.25, 0.5, 0]], "relaxed_in": "r²SCAN", "starting_structure": "a calculated one from the Alexandria database"}, "values": {"filled_shells": {"Ba 5p": {"electrons_per_atom": 6.0, "centre_eV": -13.37, "lower_mark_eV": -13.6, "upper_mark_eV": -12.4}, "Ni 3d": {"electrons_per_atom": 8.9, "centre_eV": -2.02, "lower_mark_eV": -3.7, "upper_mark_eV": -0.8}, "As 4s": {"electrons_per_atom": 1.7, "centre_eV": -11.27, "lower_mark_eV": -12.4, "upper_mark_eV": -7.4}, "As 4p": {"electrons_per_atom": 3.9, "centre_eV": -3.43, "lower_mark_eV": -5.4, "upper_mark_eV": -0.6}}, "states_at_the_fermi_level_per_eV_per_atom": 0.71, "mean_states_per_eV_per_atom_in_ranges_from_the_fermi_level": {"−1.5 to 0 eV": 0.97, "−0.3 to 0 eV": 1.0, "0 to 0.3 eV": 0.53, "0 to 1.5 eV": 0.45}, "shares_at_the_fermi_level_percent": {"Ni 3d": 49, "As 4p": 34, "Ba 5d": 6, "As 4s": 4, "the rest": 6}, "states_at_the_fermi_level_per_eV_per_atom_of_its_element": {"Ba 5d": 0.31, "Ni 3d": 0.82, "As 4s": 0.066, "As 4p": 0.57}}, "ground_state": {"method": "r²SCAN", "program": "our DFT code", "energy_above_hull_meV_per_atom": 65, "magnetic_order": "none"}, "notes_on_the_results": {"notes": ["Within 1.5 eV of the Fermi level the density of states, per eV and atom and averaged over about 0.1 eV, is highest (2.05) at the lower end of that range. Within 1.5 eV of the Fermi level it is lowest (0.34) at +1.10 eV."]}, "run_times": {"this_property": ["Our DFT code, r²SCAN single point with density of states, 2 runs (14 atoms, 6×6×6 k-mesh, 10×10×10 k-mesh for the density of states): 26 to 32 s each on 16 vCPUs (Intel Xeon).", "Of these, the runs added for the analysis of the shells (methods run: r²SCAN) used 6.9 vCPU-minutes.", "Of these, the runs added for the analysis of the Fermi level (methods run: r²SCAN) used 8.5 vCPU-minutes.", "A calculation may also rest on runs that weren't added for it."]}}